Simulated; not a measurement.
{"formula": "Y3IrPtIn3", "space_group": "P-6", "property": "orbital make-up of the electronic states", "method": {"name": "r²SCAN, with Löwdin's projections of the states", "program": "our DFT code", "known_error": "In our tests on 61 crystals, our DFT code and VASP agreed within 0.05 eV on a centre and 1 point on a share nine times in ten, but another choice of orbitals often changes a share by 10 to 60% of itself, and typically moves a centre by 0.1 eV, or by 0.3 for an early metal's d and 0.7 for a metal's p."}, "notes": ["Our DFT code projects the states on free atoms' orbitals, made orthogonal by Löwdin's method, and our own script averages over energy, so counts and shares are approximate.", "A shell's centre is the mean energy of the middle 80% of its filled states, over all its element's atoms, and its marks are the means around their 10% and 90% points. Its count includes its share of the bonds, so a formally empty shell has one too.", "Energies are from the Fermi level, and states are counted down to −12 eV, or −17 for Y 4d, In 5s and In 5p. A shell may have gaps between its marks, so its centre is a mean and needn't be a level. Weight in a distant band can pull a mark far out, and the centre too.", "Densities of states are of both spins, and are converged to about 5%, except beside narrow peaks and in dips. Those at the Fermi level are averaged over about 0.1 eV, so beside a steep edge they take in its tail.", "The rest of the states lies in shells that aren't named, such as most elements' outer s, or in no orbital, as between the atoms. Most metals' empty p shells aren't projected on, so their neighbours' counts and shares take in part of that weight.", "The d shell of Y is wide enough to take in part of the neighbours' states, so its weight in the filled states and at the Fermi level can be too high.", "These states are calculated without spin–orbit coupling, which would split In 5p, Ir 5d and Pt 5d."], "structure": {"cell": {"a": 7.638, "c": 3.66}, "sites": [["Y", "3j", 0.0841, 0.3257, 0], ["Ir", "1b", 0, 0, 0.5], ["Pt", "1d", "1/3", "2/3", 0.5], ["In", "3k", 0.433, 0.3322, 0.5]], "relaxed_in": "r²SCAN", "starting_structure": "a calculated one from the Open Quantum Materials Database"}, "values": {"filled_shells": {"Y 4d": {"electrons_per_atom": 2.1, "centre_eV": -2.52, "lower_mark_eV": -5.3, "upper_mark_eV": -0.4}, "Ir 5d": {"electrons_per_atom": 8.1, "centre_eV": -2.37, "lower_mark_eV": -3.5, "upper_mark_eV": -1.1}, "Pt 5d": {"electrons_per_atom": 9.0, "centre_eV": -3.32, "lower_mark_eV": -4.1, "upper_mark_eV": -2.1}, "In 5s": {"electrons_per_atom": 1.1, "centre_eV": -5.71, "lower_mark_eV": -7.8, "upper_mark_eV": -1.9}, "In 5p": {"electrons_per_atom": 2.2, "centre_eV": -2.45, "lower_mark_eV": -5.9, "upper_mark_eV": -0.4}}, "states_at_the_fermi_level_per_eV_per_atom": 0.54, "mean_states_per_eV_per_atom_in_ranges_from_the_fermi_level": {"−1.5 to 0 eV": 0.58, "−0.3 to 0 eV": 0.51, "0 to 0.3 eV": 0.53, "0 to 1.5 eV": 0.45}, "shares_at_the_fermi_level_percent": {"Y 4d": 41, "In 5p": 35, "Ir 5d": 8, "Pt 5d": 4, "In 5s": 3, "the rest": 9}, "states_at_the_fermi_level_per_eV_per_atom_of_its_element": {"Y 4d": 0.59, "Ir 5d": 0.33, "Pt 5d": 0.19, "In 5s": 0.04, "In 5p": 0.51}}, "ground_state": {"method": "r²SCAN", "program": "our DFT code", "energy_above_hull_meV_per_atom": 26, "magnetic_order": "none"}, "notes_on_the_results": {"notes": ["Within 1.5 eV of the Fermi level the density of states, per eV and atom and averaged over about 0.1 eV, is highest (0.90) at −0.90 eV. It stays above half of that from −1.08 to +0.53 eV. Within 1.5 eV of the Fermi level it is lowest (0.33) at +0.90 eV."]}, "run_times": {"this_property": ["Our DFT code, r²SCAN single point with density of states (8 atoms, 360 k-points, 1,800-point k-mesh for the density of states): 28 s on 16 vCPUs (AMD EPYC)."]}}